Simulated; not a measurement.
{"formula": "K3SrF7", "space_group": "Cm", "property": "relaxed structure and formation energy", "method": {"name": "r²SCAN", "program": "dft", "known_error": "On oxides and halides in our tests, it missed measured formation enthalpies by 0.07 eV per atom and volumes by 1% on average. Its competing phases and elements may have used any of our builds. Put on one zero, their energies agreed within 0.13 meV per atom in nine of ten, but about one magnetic run in fifty ended in another state."}, "notes": ["The hull is built from a list of measured and predicted phases of these elements, in the same method. Most of those were relaxed by a learned potential and then loosely by DFT, which in a few left the potential's cell as it was.", "A label such as K1 counts that element's sites, in the structure's order.", "The formation energy is relative to bcc K, fcc Sr (ferromagnetic in r²SCAN, unlike the real metal; the moments lower that metal by about 8 meV per Sr atom) and F₂ molecules.", "Our list of phases has no other structure of this formula, so none was compared.", "Where the moments lie on non-metals, the gap in r²SCAN can be far narrower than a hybrid functional's.", "r²SCAN can choose the wrong magnetic order, or give one to a crystal that really has none."], "values": {"formation_energy_eV_per_atom": -2.724, "energy_above_hull_meV_per_atom": 82, "cohesive_energy_eV_per_atom": 3.68, "band_gap_eV": 0.86, "gap_is_direct": true, "least_direct_gap_eV": 0.86, "density_g_per_cm3": 2.6, "volume_Å3_per_atom": 19.62, "magnetic_order": "antiferromagnetic", "kind_of_order_is_decided_in_this_method": true, "net_moment_μB_per_formula_unit": 0.0, "dimensions_of_bonding": 3, "is_polar": true, "nearest_neighbours_Å": {"F–F": 1.97, "Sr–F": 2.34, "K–F": 2.59}, "neighbours": {"K1": "7 F at 2.59 to 2.71 Å", "K2": "7 F at 2.60 to 2.79 Å", "Sr": "7 F at 2.34 to 2.53 Å", "F1, F2 and F3": "1 Sr at 2.34 to 2.36 Å and 3 K at 2.59 to 2.77 Å", "F4 and F5": "1 F at 1.97 Å, 1 Sr at 2.53 Å and 3 K at 2.67 to 2.79 Å"}, "shortest_distances_of_other_pairs_Å": {"K–K": 3.93, "K–Sr": 3.94}, "lowest_mixture_of_other_formulas": [{"formula": "KF2", "space_group": "I4/mmm", "share_of_atoms": 0.545, "formation_energy_eV_per_atom": -2.048, "structure_is_from": "our own calculations"}, {"formula": "SrF2", "space_group": "Fm-3m", "share_of_atoms": 0.273, "formation_energy_eV_per_atom": -4.24, "structure_is_from": "the Materials Project"}, {"formula": "KF", "space_group": "Fm-3m", "share_of_atoms": 0.182, "formation_energy_eV_per_atom": -2.929, "structure_is_from": "the Materials Project"}], "energy_above_that_mixture_meV_per_atom": 82}, "structure": {"cell": {"a": 8.982, "b": 9.471, "c": 6.785, "beta": 131.61}, "sites": [["K", "2a", 0, 0, 0], ["K", "4b", 0.0046, 0.2801, 0.5736], ["Sr", "2a", 0.5733, 0, 0.1439], ["F", "2a", 0.3788, 0, 0.2622], ["F", "2a", 0.6575, 0, 0.8815], ["F", "2a", 0.9034, 0, 0.544], ["F", "4b", 0.0998, 0.2429, 0.262], ["F", "4b", 0.4, 0.2234, 0.8789]], "relaxed_in": "r²SCAN", "before_relaxation": {"source": "a calculated one from the Alexandria database", "space_group": "Cm", "cell": {"a": 9.331, "b": 9.557, "c": 6.798, "beta": 132.75}, "sites": [["K", "2a", 0, 0, 0], ["K", "4b", 0.0049, 0.271, 0.5617], ["Sr", "2a", 0.5639, 0, 0.126], ["F", "2a", 0.3779, 0, 0.254], ["F", "2a", 0.6602, 0, 0.8739], ["F", "2a", 0.8994, 0, 0.5271], ["F", "4b", 0.1086, 0.2466, 0.266], ["F", "4b", 0.3892, 0.2188, 0.8466]]}}, "notes_on_the_results": {"notes": ["DFT reaches this structure both by itself and after a learned potential has taken the relaxation's first steps. No distortion of lower symmetry was looked for, except any that an order of spins or orbitals brings, so the crystal may be unstable against one.", "The band gap is direct, at the zone-boundary point k = (0, 0, 0.5). The valence bands are as high at Γ, to within 0.01 eV. Here k is in the reciprocal axes of the conventional cell."]}, "run_times": {"relaxation_and_ground_state": ["The learned potential PET-MAD, first guess at the structure, which DFT may not use (11 atoms): 11 s on 4 vCPUs (Intel Xeon).", "r²SCAN single point, 6 runs (11 atoms): from 10 s (60 k-points, light settings) to 28 s (60 k-points, spin-polarised, light settings) on 4 vCPUs (Intel Xeon), summing to 2.2 min.", "r²SCAN single point, 7 runs (spin-polarised): from 8 s (22 atoms, 32 k-points, light settings) to 32 s (11 atoms, 192 k-points) on 16 vCPUs (Intel Xeon), summing to 1.8 min.", "r²SCAN relaxation, 3 runs (11 atoms, spin-polarised): from 17 s (90 k-points, 2 steps) to 70 s (192 k-points, 12 steps) on 16 vCPUs (Intel Xeon), summing to 2.2 min.", "r²SCAN single point, 4 runs (11 atoms, 60 k-points, spin-polarised, light settings): 55 s to 4.8 min each on 4 vCPUs (Intel Xeon), summing to 9.1 min.", "r²SCAN single point, 6 runs (22 atoms, spin-polarised, light settings): from 14 s (32 k-points) to 2.6 min (30 k-points) on 16 vCPUs (Intel Xeon), summing to 5.6 min.", "r²SCAN single point with band energies, 2 runs (11 atoms, 192 k-points, spin-polarised): 31 s (bands at 15 k-points) and 44 s (bands at 260 k-points) on 16 vCPUs (Intel Xeon).", "Together these used 3.7 vCPU-hours."]}}